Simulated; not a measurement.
{"formula": "Ca(AsF6)2", "space_group": "I-42d", "property": "piezoelectric response", "method": {"name": "r²SCAN, from the Berry phases and stresses of strained cells, the Born charges and the vibrations at Γ, at 0 K", "program": "dft", "known_error": "In our tests of r²SCAN on three crystals like wurtzite, d₃₃ was 2 to 20% from the measured one, and a soft crystal's coefficients, or those whose electrons' and atoms' parts largely cancel, can be much further off."}, "notes": ["The coefficients are the independent ones of one domain, in Voigt's notation, with x along a and y in the plane of a and b. e is for a held strain, and d for a free crystal. Both change sign in the inverted crystal.", "The remaining notes are on the crystal's structure and ground state.", "The gap of a halide in r²SCAN is typically 25 to 35% too narrow, by our tests."], "caution": "Some of these results are doubtful; see the notes after them.", "values": {"largest_longitudinal_e_C_per_m2": null, "largest_longitudinal_d_pC_per_N": null, "largest_shear_d_pC_per_N": null, "size_of_hydrostatic_d_pC_per_N": null, "largest_longitudinal_g_mV_m_per_N": null, "largest_thickness_coupling_k2_percent": null, "largest_shear_thickness_coupling_k2_percent": null, "largest_clamped_film_e31f_C_per_m2": null, "largest_harvesting_figure_GPa": null, "e_C_per_m2": null, "d_pC_per_N": null}, "structure": {"cell": {"a": 7.779, "c": 15.618}, "sites": [["Ca", "4a", 0, 0, 0], ["As", "8c", 0, 0, 0.2197], ["F", "16e", 0.0413, 0.1459, 0.8643], ["F", "16e", 0.0454, 0.1538, 0.7069], ["F", "16e", 0.063, 0.2186, 0.2165]], "relaxed_in": "r²SCAN", "starting_structure": "a guess, made by putting other elements into another crystal's structure, and relaxing or resizing it with learned potentials"}, "ground_state": {"method": "r²SCAN", "program": "dft", "energy_above_hull_meV_per_atom": 0, "magnetic_order": "none"}, "notes_on_the_results": {"notes": ["The numbers that follow are only as calculated, and are too unsure to count as results. With the atoms free, the lowest eigenvalue of the elastic constants, which counts a shear's constant twice, is 0.3 GPa. That rests on the vibration at 89 cm⁻¹, a small error in which would change it greatly, so the calculation can't tell whether the crystal is mechanically stable.", "Piezoelectric stress coefficients, with x along a and y in the plane of a and b: e₁₄ = 0.02 and e₃₆ = −0.01 C/m². Strain coefficients, for a free crystal, as calculated but too unsure to count: d₁₄ = 4.1 and d₃₆ = −68.8 pC/N.", "Elastic constants, with the atoms free and no field: C₁₁ = 23.4, C₁₂ = 4.9, C₁₃ = 4.1, C₃₃ = 28.0, C₄₄ = 4.9 and C₆₆ = 0.1 GPa.", "The longitudinal e is largest in size along (x, y, z) = (0.58, 0.58, 0.58), at +0.01 C/m². Of that, 0.00 comes from the electrons with the atoms held, and +0.01 from the atoms' shifts.", "A plate's most nearly longitudinal thickness vibration has a coupling k² of under 0.1%, however the plate is cut. A shear thickness vibration's k² is up to 0.2%, with the normal along the lattice's [110]. Its motion is along (x, y, z) = (0.00, 0.00, 1.00), with an e of 0.02 C/m² in size and a stiffness at zero field of 4.9 GPa. The static permittivity along that normal is 3.8.", "In a film that its substrate holds in the plane, the transverse coefficient e₃₁,f, which is the charge on its faces for a stretch in the plane, is up to 0.03 C/m² in size, with the film's normal along (x, y, z) = (0.63, 0.63, 0.46). The harvesting figure e₃₁,f²/ε is under 0.1 GPa.", "The strain coefficients d are too unsure to count one by one, since together they would change by more than a quarter with C₁₁, C₂₂, … C₆₆ each 1 GPa stiffer and the vibrations stiffer by their likely error. Most of that change comes from the elastic constants. So stiffened, the largest longitudinal d would be 0.3 pC/N, a plate's largest voltage coefficient g would be 9.8 mV m/N and the largest shear coefficient would be 3.4 pC/N. The crystal isn't polar, so an equal pressure on all sides gives no polarisation.", "No total e here reaches 0.1 C/m², and two programs' values can differ by 0.02 C/m², so e and the figures that follow from it are rough.", "Those oversensitive figures came out as follows: the largest longitudinal d 11.7 pC/N, a plate's largest g 346.8 mV m/N and the largest shear coefficient 68.8 pC/N.", "The remaining notes are on the crystal's structure and ground state.", "Learned potentials relaxed some other structures of this formula and put them higher, and DFT didn't calculate them, so one may still be lower."]}, "run_times": {"this_property": ["r²SCAN DFPT Γ-point phonons, permittivity and Born charges with their ground state (30 atoms, 16 k-points, further k-points of its own for the field's response): 78 s on 16 vCPUs (Intel Xeon).", "r²SCAN single point with Berry-phase polarisation (30 atoms, 4×4×4 k-mesh): 19 s on 4 vCPUs (AMD EPYC).", "r²SCAN single point with Berry-phase polarisation, 4 runs (30 atoms, 4×4×4 k-mesh): 11 to 26 s each on 16 vCPUs, summing to 72 s.", "Together these used 41 vCPU-minutes."]}}